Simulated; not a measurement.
{"formula": "Nb5ZnSb2", "space_group": "I4/mcm", "property": "electric field gradients and quadrupole couplings", "method": {"name": "r²SCAN", "program": "dft", "known_error": "In our tests on 74 crystals, 83 quadrupole couplings of various elements lay typically 10% from the measured ones, and within 25% four times in five, though small ones can be far off."}, "notes": ["The gradients are for atoms at rest. Vzz is the tensor's principal value of largest size. A coupling is the size of eQVzz/h, for the isotope's tabulated quadrupole moment Q (Stone, IAEA, INDC(NDS)-0833, 2021). A site's number counts its element's sites in the structure's order.", "Spin–orbit coupling is left out, which can move the gradients at and beside Sb. In our tests it moved some heavy elements' by next to nothing, and Bi's in Bi₂Se₃ by over half."], "caution": "Some of these results are doubtful; see the notes after them.", "structure": {"cell": {"a": 10.584, "c": 5.195}, "sites": [["Nb", "4b", 0, 0.5, 0.25], ["Nb", "16k", 0.0727, 0.2188, 0], ["Zn", "4a", 0, 0, 0.25], ["Sb", "8h", 0.1678, 0.6678, 0]], "relaxed_in": "r²SCAN", "starting_structure": "a calculated one, made by putting other elements into a structure from the Materials Project or the Crystallography Open Database and relaxing it with the learned potential PET-OMat"}, "values": {"sites": {"Nb1": {"Vzz_1e21_V_per_m2": -3.92, "asymmetry": 0.0, "isotope": "93Nb", "quadrupole_coupling_size_MHz": 30.3, "highest_NQR_line_MHz": 5.05}, "Nb2": {"Vzz_1e21_V_per_m2": 3.94, "asymmetry": 0.33, "isotope": "93Nb", "quadrupole_coupling_size_MHz": 30.5, "highest_NQR_line_MHz": 5.04}, "Zn": {"Vzz_1e21_V_per_m2": 1.06, "asymmetry": 0.0, "isotope": "67Zn", "quadrupole_coupling_size_MHz": 3.14, "highest_NQR_line_MHz": 0.942}, "Sb": {"Vzz_1e21_V_per_m2": 13.5, "asymmetry": 0.31, "Vzz_axis": "along c", "isotope": "121Sb", "quadrupole_coupling_size_MHz": 177, "highest_NQR_line_MHz": 52.2}}}, "ground_state": {"method": "r²SCAN", "program": "dft", "energy_above_hull_meV_per_atom": 48, "magnetic_order": "none"}, "notes_on_the_results": {"notes": ["By Löwdin's projections, Sb's p orbital along the axis of Vzz holds 1.13 electrons, and the two across it 1.19 each on average. These counts move charge from anions to cations, so they compare only between sites with like neighbours, and to about 0.03 electron. In our tests an imbalance of under 0.2 electron followed the gradient poorly.", "At Nb1, Nb2 and Zn, a coarser mesh of k-points may change the gradient by up to a quarter, or by 0.04 × 10²¹ V/m² where it is small."]}, "run_times": {"this_property": ["r²SCAN single point with electric field gradients (16 atoms, 648 k-points): 11 s on 16 vCPUs (AMD EPYC).", "r²SCAN single point with electric field gradients (16 atoms, 320 k-points): 20 s on 4 vCPUs (AMD EPYC).", "r²SCAN single point (16 atoms, 320 k-points): 45 s on 4 vCPUs (AMD EPYC).", "Together these used 7.3 vCPU-minutes."]}}